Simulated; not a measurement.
{"formula": "NbV2Ru3", "space_group": "Pmma", "property": "relaxed structure and formation energy", "method": {"name": "r²SCAN", "program": "dft", "known_error": "On magnetic metals in our tests, it missed measured formation enthalpies by 0.08 eV per atom and volumes by 2% on average. Its competing phases and elements may have used any of our builds. Put on one zero, their energies agreed within 0.13 meV per atom in nine of ten, but about one magnetic run in fifty ended in another state."}, "notes": ["A learned potential took the relaxation's first steps, and DFT finished it. No distortion of lower symmetry was looked for, except any that an order of spins or orbitals brings, so the crystal may be unstable against one.", "In our tests the cohesive energies of 22 transition metals missed by 0.4 eV per atom on average, and a compound carries its elements' errors in proportion.", "The states at the Fermi level are averaged over about 0.1 eV.", "A label such as Ru1 counts that element's sites, in the structure's order.", "The formation energy is relative to bcc Nb, bcc V and hcp Ru.", "r²SCAN can give a metal moments that are too large, or that the real one lacks, and can choose the wrong order."], "caution": "Some of these results are doubtful; see the notes after them.", "structure": {"cell": {"a": 13.067, "b": 2.993, "c": 4.396}, "sites": [["Nb", "2e", 0.25, 0, 0.1785], ["V", "4i", 0.0733, 0, 0.6839], ["Ru", "2f", 0.25, 0.5, 0.6801], ["Ru", "4j", 0.0872, 0.5, 0.1883]], "relaxed_in": "r²SCAN", "before_relaxation": {"source": "a calculated one from the Open Quantum Materials Database", "space_group": "Pmma", "cell": {"a": 13.034, "b": 3.022, "c": 4.393}, "sites": [["Nb", "2e", 0.25, 0, 0.1763], ["V", "4i", 0.0728, 0, 0.681], ["Ru", "2f", 0.25, 0.5, 0.68], ["Ru", "4j", 0.0852, 0.5, 0.1923]]}}, "values": {"formation_energy_eV_per_atom": -0.271, "energy_above_hull_meV_per_atom": 66, "cohesive_energy_eV_per_atom": 6.05, "band_gap_eV": 0.0, "states_at_fermi_level_per_eV_per_atom": 0.41, "unenhanced_sommerfeld_coefficient_mJ_per_K2_per_mol_of_atoms": 0.96, "density_g_per_cm3": 9.62, "volume_Å3_per_atom": 14.33, "magnetic_order": "antiferromagnetic", "kind_of_order_is_decided_in_this_method": true, "net_moment_μB_per_formula_unit": 0.0, "dimensions_of_bonding": 3, "is_polar": false, "nearest_neighbours_Å": {"V–V": 2.51, "Nb–Ru": 2.6}, "neighbours": {"Nb": "8 Ru (4 at 2.60, 2 at 2.65 and 2 at 2.66 Å), 2 Nb at 2.99 Å and 4 V (2 at 3.17 and 2 at 3.20 Å)", "V": "3 V (1 at 2.51 and 2 at 2.99 Å), 8 Ru at 2.64 to 2.75 Å and 2 Nb at 3.17 and 3.20 Å", "Ru1": "4 Nb (2 at 2.65 and 2 at 2.66 Å), 4 V at 2.75 Å and 6 Ru (2 at 2.99, 2 at 3.03 and 2 at 3.08 Å)", "Ru2": "2 Nb at 2.60 Å, 6 V (2 at 2.64, 2 at 2.65 and 2 at 2.68 Å) and 5 Ru at 2.82 to 3.08 Å"}, "lowest_mixture_of_other_formulas": [{"formula": "Nb2VRu5", "space_group": "Pbam", "share_of_atoms": 0.533, "formation_energy_eV_per_atom": -0.313, "structure_is_from": "Alexandria"}, {"formula": "V2Ru", "space_group": "I4/mmm", "share_of_atoms": 0.4, "formation_energy_eV_per_atom": -0.374, "structure_is_from": "OQMD"}, {"formula": "NbRu", "space_group": "Immm", "share_of_atoms": 0.067, "formation_energy_eV_per_atom": -0.309, "structure_is_by_analogy": true}], "energy_above_that_mixture_meV_per_atom": 66}, "notes_on_the_results": {"notes": ["The hull is built from a list of measured and predicted phases of these elements, in the same method. Most of those were relaxed by a learned potential and then loosely by DFT, which in a few left the potential's cell as it was. Where a further search of such a phase's structure and magnetic order ended lower and lowers the hull, that result counts.", "Another structure of this formula, one from OQMD in space group P4/mmm, lies 54 meV per atom below the crystal. That structure has a formation energy of −0.326 eV per atom and 14.2 Å³ per atom, and is listed with 6 atoms in its primitive cell. On its own mesh of k-points, that structure's gap is zero in r²SCAN."]}, "run_times": {"relaxation_and_ground_state": ["The learned potential PET-OMat, first guess at the structure, which DFT may not use (12 atoms): 7 s on 4 vCPUs (AMD EPYC).", "r²SCAN single point, 6 runs (12 atoms): from 26 s (48 k-points, spin-polarised) to 66 s (192 k-points, spin-polarised, light settings) on 4 vCPUs (Intel Xeon), summing to 4.5 min.", "r²SCAN single point, 15 runs (spin-polarised): from 6 s (12 atoms, 180 k-points, light settings) to 93 s (48 atoms, 48 k-points, light settings) on 16 vCPUs, summing to 9.5 min.", "r²SCAN relaxation, 5 runs: from 16 s (12 atoms, 216 k-points, 7 steps) to 1.8 min (12 atoms, 216 k-points, spin-polarised, 7 steps) on 16 vCPUs (Intel Xeon), summing to 5.9 min.", "r²SCAN single point, 2 runs (12 atoms, 180 k-points, spin-polarised, light settings): 6.5 to 7.2 min each on 4 vCPUs (Intel Xeon).", "r²SCAN single point, 2 runs (24 atoms, 96 k-points, spin-polarised, light settings): 69 to 88 s each on 16 vCPUs (Intel Xeon).", "r²SCAN single point with band energies (24 atoms, 264 k-points, bands at 156 k-points, spin-polarised): 2.7 min on 16 vCPUs (Intel Xeon).", "Together these used 6.7 vCPU-hours."]}}